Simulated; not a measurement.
{"formula": "SrB4O7", "space_group": "Pmn2_1", "property": "relaxed structure and ground state", "method": {"name": "r²SCANh", "program": "dft", "in_general": "The crystal is relaxed with density functional theory in a plane-wave PAW code, using r²SCANh, a hybrid of r²SCAN with a tenth of exact exchange, with spin. DFT starts from a learned potential's guess (PET-MAD or PET-OMat) where that lies near the starting structure, and from the starting structure too where the guess goes far. A few collinear magnetic orders are tried wherever a moment survives, and the relaxation keeps the starting symmetry unless such an order lowers it. All this is at 0 K, for perfectly ordered crystals, without zero-point energy, spin–orbit coupling, a Hubbard U or long-range dispersion forces. Here r²SCAN relaxes each crystal first and searches its magnetic orders. r²SCANh then relaxes it again on a coarser k-mesh, and its energy is corrected to the usual mesh by the change that r²SCAN shows between the two. That leaves an error of about 2 meV per atom in an insulator, and up to 20 in a metal. Where both functionals give a crystal no moments and a gap of over 0.15 eV, and r²SCAN shows that the coarser mesh displaces its structure, that is corrected in the same way."}, "structure": {"cell": {"a": 10.697, "b": 4.418, "c": 4.227}, "sites": [["Sr", "2a", 0, 0.212, 0], ["B", "4b", 0.1217, 0.6742, 0.4706], ["B", "4b", 0.249, 0.8219, 0.995], ["O", "2a", 0, 0.7721, 0.5763], ["O", "4b", 0.1356, 0.7266, 0.1344], ["O", "4b", 0.1415, 0.3571, 0.5417], ["O", "4b", 0.2222, 0.8682, 0.6381]], "relaxed_in": "r²SCANh", "starting_structure": "a measured one from the Crystallography Open Database", "before_relaxation": {"space_group": "Pmn2_1", "cell": {"a": 10.724, "b": 4.447, "c": 4.239}, "sites": [["Sr", "2a", 0, 0.212, 0], ["B", "4b", 0.122, 0.674, 0.469], ["B", "4b", 0.249, 0.821, 0.995], ["O", "2a", 0, 0.774, 0.576], ["O", "4b", 0.135, 0.726, 0.132], ["O", "4b", 0.141, 0.357, 0.541], ["O", "4b", 0.223, 0.868, 0.636]]}}, "values": {"volume_Å3_per_atom": 8.32, "density_g_per_cm3": 4.04, "formation_energy_eV_per_atom": -2.849, "band_gap_eV": 9.0, "least_direct_gap_eV": 9.38, "magnetic_order": "none"}, "measured": ["Measured at an unlisted temperature: a = 10.724 Å, b = 4.447 Å and c = 4.239 Å (Gaodeng Xuexiao Huaxue Xuebao 22, 154, 2001; COD 1532016). The relaxed volume is 1.2% smaller. In the measured cell, the relaxed fractional coordinates put every atom within 0.01 Å of its measured place."], "notes_on_the_results": {"notes": ["Relaxed SrB₄O₇: space group Pmn2_1, 24 atoms in the primitive cell, 8.32 Å³ per atom, 4.04 g/cm³", "Neighbours: Sr has 15 O at 2.54 to 3.21 Å [1 more O at 3.47 Å]. B1 and B2 have 4 O at 1.41 to 1.55 Å. O1 has 2 B at 1.44 Å (129° apart) and 3 Sr (1 at 2.64, 1 at 3.05 and 1 at 3.12 Å). O2 and O3 have 2 B at 1.41 to 1.45 Å (123 to 129° apart) and 2 Sr at 2.54 to 2.82 Å. O4 has 3 B (1 at 1.53 and 2 at 1.55 Å) and 1 Sr at 3.05 Å. The shortest Sr–B distance is 3.13 Å.", "Formation energy: −2.849 eV per atom, from fcc Sr (space group Fm-3m, ferromagnetic in the lowest state that our search found in r²SCANh, unlike the real metal; the moments lower it by about 15 meV per atom), α-rhombohedral B (space group R-3m) and O₂ molecules.", "Magnetism: no moments.", "r²SCAN had relaxed the crystal to 8.38 Å³ per atom.", "Band gap (r²SCANh): 9.00 eV, indirect, from a point near k = (0, 0.5, 0.43) to Γ. The least direct gap is 9.38 eV, at Γ. On this structure r²SCAN's gap is 8.03 eV, and its least direct gap is 8.41 eV. Here k is in the reciprocal axes of the conventional cell."]}, "run_times": {"this_calculation": ["r²SCAN single point, 4 runs (24 atoms): from 9 s (18 k-points) to 38 s (196 k-points) on 4 vCPUs, summing to 1.8 min.", "r²SCAN relaxation (24 atoms, 60 k-points, 5 steps): 15 s on 4 vCPUs (Intel Xeon 6975P-C).", "r²SCANh relaxation (24 atoms, 18 k-points, 6 steps): 26 s on 16 vCPUs (AMD EPYC).", "r²SCAN single point with band energies (24 atoms, 60 k-points, bands at 80 k-points): 8 s on 16 vCPUs (AMD EPYC).", "r²SCAN single point with band energies (24 atoms, 60 k-points, bands at 25 k-points): 20 s on 4 vCPUs (AMD EPYC).", "r²SCANh single point with band energies (24 atoms, 36 k-points, bands at 3 k-points): 17 s on 16 vCPUs (AMD EPYC).", "Together these used 23 vCPU-minutes."]}}